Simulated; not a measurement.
{"formula": "Mg7Ga5", "space_group": "C2/m", "property": "Bader charges", "method": {"name": "r²SCAN, with Bader's analysis of the density", "program": "our DFT code", "known_error": "In our tests on over 100 crystals, our DFT code's and VASP's mean charges of an element differed by 0.01 e in the median, and by about 0.3 e at most, in perchlorates, where our DFT code's match a calculation with all the electrons."}, "notes": ["Sites are numbered by element in the order of the structure's list, and are given only where an element's atoms differ by 0.05 e or more.", "A Bader charge is not an oxidation state: in a salt it's usually smaller, and in an alloy it also counts how the atoms share the space.", "Our own script averages the atoms' charges, and gives any maximum of the density on a bond between two like atoms of a non-metal or metalloid to those atoms.", "Electrons between the atoms, as in an electride, count as an atom's unless the density has a maximum there."], "structure": {"cell": {"a": 14.954, "b": 3.157, "c": 12.015, "beta": 123.72}, "sites": [["Mg", "2a", 0, 0, 0], ["Mg", "4i", 0.1235, 0, 0.7514], ["Mg", "4i", 0.1757, 0, 0.5323], ["Mg", "4i", 0.4383, 0, 0.7382], ["Ga", "2d", 0, 0.5, 0.5], ["Ga", "4i", 0.2042, 0, 0.2239], ["Ga", "4i", 0.3354, 0, 0.0119]], "relaxed_in": "r²SCAN", "starting_structure": "a calculated one from the Alexandria database"}, "values": {"mean_charges_e": {"Mg": 1.18, "Ga": -1.65}, "charges_of_unlike_sites_e": {"Mg1": 1.42, "Mg2": 1.41, "Mg3": 0.9, "Mg4": 1.12, "Ga1": -2.09, "Ga2": -1.84, "Ga3": -1.25}, "mean_basin_volumes_Å3": {"Mg": 10.2, "Ga": 32.8}}, "ground_state": {"method": "r²SCAN", "program": "our DFT code", "energy_above_hull_meV_per_atom": 104, "magnetic_order": "none"}, "run_times": {"this_property": ["Our DFT code, r²SCAN single point with Bader charges (12 atoms, 400 k-points): 16 s on 16 vCPUs (AMD EPYC)."]}}